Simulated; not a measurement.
{"formula": "Sc3FeSi3", "space_group": "C2/m", "property": "magnetic ground state among collinear orders", "method": {"name": "r²SCAN", "program": "dft", "known_error": "On metals of V to Ni other than oxides and halides in our tests, it told rightly whether a magnet has a net moment or is an antiferromagnet in 82 of 96, made strong magnets' net moments 14% too large on average, and gave moments to 13 of 22 that have no magnetic order. Its competing phases and elements may have used one too. Put on one zero, their energies agreed within 0.13 meV per atom in nine of ten, but about one magnetic run in fifty ended in another state."}, "notes": ["The moments are spins alone, and a site's is that within a sphere whose radius is about 0.4 of its atom's shortest bond.", "A label such as Sc1 counts that element's sites, in the structure's order.", "r²SCAN puts the magnetic metals Cr, Fe and Co too low in energy beside many of their compounds, so one that has been made can seem unstable, most of all where that element is among its competing phases.", "Plain r²SCAN's moments in the antiferromagnetic metals that we tested were about right where the measured ones are large, but 1 to 2 μB too high where those are about 2 μB or less. Plain r²SCAN also gives moments, small or large, to many metals that have no magnetic order."], "caution": "Some of these results are doubtful; see the notes after them.", "values": {"magnetic_order": "antiferromagnetic", "kind_of_order_is_decided_in_this_method": true, "net_moment_μB_per_formula_unit": 0.0, "site_moments_μB": {"Sc1": [0.05, -0.05], "Sc3": [0.1, -0.1], "Fe": [1.72, -1.72]}, "list_of_orders": [{"order": "spins opposed in half of the Fe–Fe pairs at 3.07 Å, none at 4.83 Å and none at 9.90 Å", "energy_meV_per_magnetic_atom": -64}, {"order": "spins opposed in half of the Fe–Fe pairs at 3.07 Å, none at 4.83 Å and all at 9.90 Å", "energy_meV_per_magnetic_atom": -61}, {"order": "the ground state's order (spins opposed in all of the Fe–Fe pairs at 3.07 Å, all at 4.83 Å and none at 9.90 Å)", "energy_meV_per_magnetic_atom": -53}, {"order": "spins opposed in all of the Fe–Fe pairs at 3.07 Å, all at 4.83 Å and all at 9.90 Å", "energy_meV_per_magnetic_atom": -48}, {"order": "parallel spins", "energy_meV_per_magnetic_atom": 0}]}, "structure": {"cell": {"a": 9.893, "b": 3.977, "c": 12.861, "beta": 110.77}, "sites": [["Sc", "4i", 0.0251, 0, 0.3778], ["Sc", "4i", 0.1002, 0, 0.9204], ["Sc", "4i", 0.2457, 0, 0.2265], ["Fe", "4i", 0.2562, 0, 0.5879], ["Si", "4i", 0.365, 0, 0.4549], ["Si", "4i", 0.382, 0, 0.9251], ["Si", "4i", 0.4536, 0, 0.7618]], "relaxed_in": "r²SCAN", "starting_structure": "a calculated one from the Open Quantum Materials Database"}, "ground_state": {"method": "r²SCAN", "program": "dft", "energy_above_hull_meV_per_atom": 2}, "notes_on_the_results": {"notes": ["By their coarse meshes of k-points, the list's energies can be several meV off.", "Spins are opposed in all of the Fe–Fe pairs at 2.98 Å and in none at 3.98 Å. The spins form (001) layers 2.1 to 9.9 Å apart, two up and two down.", "This is the lowest state found from 19 collinear starts. The list's distances and energies, per Fe, are from rougher runs with fewer k-points, on the structure relaxed from parallel spins. With the two compared states relaxed and with the full k-points, this state lies 78 meV per Fe below parallel spins. The order that is lowest in the list ends 0.3 meV per Fe above this one. The list leaves out further states, from −46 up."]}}